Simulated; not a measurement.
{"formula": "Zr2Cu3", "space_group": "P4/nmm", "property": "relaxed structure and formation energy", "method": {"name": "r²SCAN", "program": "dft", "known_error": "On alloys and other crystals with few anions or none in our tests, it missed measured formation enthalpies by 0.05 eV per atom and volumes by 1.5% on average. Its competing phases and elements may have used any of our builds. Put on one zero, their energies agreed within 0.13 meV per atom in nine of ten, but about one magnetic run in fifty ended in another state."}, "notes": ["A learned potential took the relaxation's first steps, and DFT finished it. No distortion of lower symmetry was looked for, except any that an order of spins or orbitals brings, so the crystal may be unstable against one.", "The hull is built from a list of measured and predicted phases of these elements, in the same method. Most of those were relaxed by a learned potential and then loosely by DFT, which in a few left the potential's cell as it was.", "In our tests the cohesive energies of 22 transition metals missed by 0.4 eV per atom on average, and a compound carries its elements' errors in proportion.", "The states at the Fermi level are averaged over about 0.1 eV.", "A label such as Zr1 counts that element's sites, in the structure's order.", "The formation energy is relative to ω-Zr (lower in r²SCAN than its usual form) and fcc Cu."], "caution": "Some of these results are doubtful; see the notes after them.", "structure": {"origin_choice": 2, "cell": {"a": 3.298, "c": 14.816}, "sites": [["Zr", "2c", 0.25, 0.25, 0.0687], ["Zr", "2c", 0.25, 0.25, 0.6431], ["Cu", "2c", 0.25, 0.25, 0.2555], ["Cu", "2c", 0.25, 0.25, 0.4599], ["Cu", "2c", 0.25, 0.25, 0.8261]], "relaxed_in": "r²SCAN", "before_relaxation": {"source": "a guess, made by putting other elements into another crystal's structure, and relaxing or resizing it with learned potentials", "space_group": "P4/nmm", "origin_choice": 2, "cell": {"a": 3.317, "c": 14.736}, "sites": [["Zr", "2c", 0.25, 0.25, 0.0703], ["Zr", "2c", 0.25, 0.25, 0.6423], ["Cu", "2c", 0.25, 0.25, 0.2559], ["Cu", "2c", 0.25, 0.25, 0.4588], ["Cu", "2c", 0.25, 0.25, 0.8258]]}}, "values": {"formation_energy_eV_per_atom": -0.124, "energy_above_hull_meV_per_atom": 59, "cohesive_energy_eV_per_atom": 4.74, "band_gap_eV": 0.0, "states_at_fermi_level_per_eV_per_atom": 0.34, "unenhanced_sommerfeld_coefficient_mJ_per_K2_per_mol_of_atoms": 0.79, "density_g_per_cm3": 7.69, "volume_Å3_per_atom": 16.11, "magnetic_order": "antiferromagnetic", "kind_of_order_is_decided_in_this_method": false, "net_moment_μB_per_formula_unit": 0.0, "dimensions_of_bonding": 3, "is_polar": false, "nearest_neighbours_Å": {"Cu–Cu": 2.62, "Zr–Cu": 2.71}, "neighbours": {"Zr1": "5 Cu (1 at 2.77 and 4 at 2.80 Å) and 8 Zr (4 at 3.10 and 4 at 3.30 Å)", "Zr2": "10 Cu at 2.71 to 2.79 Å and 4 Zr at 3.30 Å", "Cu1": "5 Cu (4 at 2.63 and 1 at 3.03 Å) and 5 Zr at 2.77 Å", "Cu2": "5 Cu (4 at 2.62 and 1 at 3.03 Å) and 5 Zr (1 at 2.72 and 4 at 2.79 Å)", "Cu3": "4 Cu at 2.63 Å and 5 Zr (1 at 2.71 and 4 at 2.80 Å)"}, "lowest_mixture_of_other_formulas": [{"formula": "Zr7Cu10", "space_group": "Cmce", "share_of_atoms": 0.915, "formation_energy_eV_per_atom": -0.183, "structure_is_from": "the Materials Project"}, {"formula": "Zr3Cu8", "space_group": "Pnma", "share_of_atoms": 0.085, "formation_energy_eV_per_atom": -0.181, "structure_is_from": "the Materials Project"}], "energy_above_that_mixture_meV_per_atom": 59}, "measured": ["Measured on Zr40Cu60 (amorphous): Sommerfeld coefficient 2.8 mJ/(K²·mol of atoms) (specific heat)."], "notes_on_the_results": {"notes": ["Learned potentials relaxed some other structures of this formula and put them higher, and DFT didn't calculate them, so one may still be lower. The nearest is in space group I4/mmm, and is estimated to lie about 10 meV per atom higher.", "The relaxed crystal is itself among the listed phases, one built by analogy with a form of Ti₂Cu₃.", "The magnetic order is undecided, since the lowest states are too close to rank with confidence. DFT often gives a metal weak moments that the real one lacks, so this one's may not be real."]}, "run_times": {"relaxation_and_ground_state": ["The learned potential PET-MAD, first guess at the structure, which DFT may not use (10 atoms): 9 s on 4 vCPUs (Intel Xeon).", "r²SCAN single point, 4 runs (10 atoms): from 11 s (50 k-points, spin-polarised) to 26 s (256 k-points, spin-polarised, light settings) on 4 vCPUs (AMD EPYC), summing to 69 s.", "r²SCAN single point, 7 runs (spin-polarised): from 11 s (20 atoms, 128 k-points, light settings) to 59 s (40 atoms, 64 k-points, light settings) on 16 vCPUs (AMD EPYC), summing to 3.0 min.", "r²SCAN relaxation (10 atoms, 256 k-points, spin-polarised, 5 steps): 26 s on 16 vCPUs (AMD EPYC).", "r²SCAN single point with band energies (10 atoms, 576 k-points, bands at 141 k-points, spin-polarised): 89 s on 16 vCPUs (Intel Xeon).", "Together these used 84 vCPU-minutes."]}}